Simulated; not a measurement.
{"formula": "FeF4", "space_group": "P2_1/c", "property": "magnetic ground state among collinear orders", "method": {"name": "r²SCAN+U+rVV10 (U = 2.5 eV on Fe)", "program": "dft", "known_error": "On oxides and halides with a U in our tests, it told rightly whether a magnet has a net moment or is an antiferromagnet in 158 of 184, missed measured ordered moments by 0.3 μB on average, and gave an order to 10 of 11 that really have none. Its competing phases and elements may have used one too. Put on one zero, their energies agreed within 0.13 meV per atom in nine of ten, but about one magnetic run in fifty ended in another state."}, "notes": ["The moments are spins alone, and a site's is that within a sphere whose radius is about 0.4 of its atom's shortest bond.", "A label such as F2 counts that element's sites, in the structure's order.", "In our tests on five chlorides and bromides, the gap in r²SCAN with a U was up to 1.5 eV too narrow. We have tested no fluoride, whose gap may be several eV too narrow."], "caution": "Some of these results are doubtful; see the notes after them.", "values": {"magnetic_order": "antiferromagnetic", "kind_of_order_is_decided_in_this_method": true, "net_moment_μB_per_formula_unit": 0.0, "site_moments_μB": {"Fe": [3.18, -3.18], "F2": [0.05, -0.05]}, "list_of_orders": [{"order": "the ground state's order (spins opposed in all of the Fe–Fe pairs at 3.61 Å, none at 4.90 Å and 1/3 at 5.21 Å)", "energy_meV_per_magnetic_atom": -14.3}, {"order": "spins opposed in all of the Fe–Fe pairs at 3.61 Å, none at 4.90 Å and 2/3 at 5.21 Å", "energy_meV_per_magnetic_atom": -13.5}, {"order": "spins opposed in half of the Fe–Fe pairs at 3.61 Å, all at 4.90 Å and 2/3 at 5.21 Å", "energy_meV_per_magnetic_atom": -9.1}, {"order": "spins opposed in half of the Fe–Fe pairs at 3.61 Å, none at 4.90 Å and 1/3 at 5.21 Å", "energy_meV_per_magnetic_atom": -9.1}, {"order": "parallel spins", "energy_meV_per_magnetic_atom": 0}]}, "structure": {"cell": {"a": 5.21, "b": 4.844, "c": 5.301, "beta": 117.88}, "sites": [["Fe", "2a", 0, 0, 0], ["F", "4e", 0.125, 0.1912, 0.3479], ["F", "4e", 0.3374, 0.644, 0.6275]], "relaxed_in": "r²SCAN+U+rVV10 (U = 2.5 eV on Fe)", "starting_structure": "a calculated one from the Open Quantum Materials Database"}, "ground_state": {"method": "r²SCAN+U+rVV10", "program": "dft", "energy_above_hull_meV_per_atom": 27}, "notes_on_the_results": {"notes": ["By their coarse meshes of k-points, the list's energies can be several meV off.", "Spins are opposed in all of the Fe–Fe pairs at 3.59 Å and in none at 4.84 Å. The spins form alternating (1 0 −2) layers, 2.6 Å apart.", "This is the lowest state found from 16 collinear starts. The list's distances and energies, per Fe, are from rougher runs with fewer k-points, on the structure relaxed from parallel spins. With the two compared states relaxed and with the full k-points, this state lies 18.5 meV per Fe below parallel spins. The list leaves out further states, from −8.7 up.", "The electrons with a U may settle in several states, and this is the lowest that a search found in this cell."]}}